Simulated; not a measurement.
{"material": "amorphous SiO₂/largely crystalline HfO₂ with an oxide layer of 50% Be and 50% Mg, at 10.9×10¹⁴ cations/cm²", "family": "thinner and thicker dipole layers between amorphous silica and largely crystalline hafnia", "design": {"dopant": "Be", "codopant": "Mg", "share": 50, "cations": 12}, "added_cations_1e14_per_cm2": {"Be": 5.44, "Mg": 5.44}, "method": "Learned potentials made this structure. NEP89 quenched the two films, and PET-MAD relaxed them, and then, with every mass set to 25 u, melted the middle of the stack at 5000 K, held it at 3200 K for 4.5 ps, cooled it to 1400 K in 9 ps and then to 100 K, and relaxed it. r²SCAN at 500 eV (PAW, Γ point, dipole correction) then relaxed it for up to 12 steps, towards 0.12 eV/Å. Atoms tagged 0 stayed where the potentials put them, and those tagged 2 moved as one body. The undoped stacks' and crystalline oxides' values were calculated beforehand in the DFT code, with the same PAW files. A threshold shift is the vacuum step of a blank, which is the same stack with a layer of HfO₂, less this stack's. The blank's layer has as many cations as this one. What HSE06 adds to the blank is taken from a blank with eight. No cell was tested for whether bonds still join the silica to the hafnia.", "check_against_measurements": "At this dose the method failed its check. With La, Al and Y, mean shifts from the blank were 0.37 V off, where predicting no shift gives 0.29, though the three came out in the measured order. From the stack with no layer, which wasn't the check's zero, they were 0.20 V off. The measured values were interpolated or scaled from other doses, and the other elements and quantities are unchecked at this one. No measured shift was compared for Be. Measured with Mg alone, in other stacks: −0.2 V (Ritzenthaler et al., ICICDT 2015) and −0.5 V (Sato et al., VLSI Symposium 2008), both at unknown doses.", "limits": "There is no silicon channel, gate metal or fixed charge, and the layer was put at the interface by hand. The potentials have no explicit long-range electrostatics. PET-MAD's energies favour large dipoles more than r²SCAN's do, so it probably exaggerates differences between layers. The slab's free faces can set its gap. The melt's height is fixed by an assumed volume for each oxide, which the added thickness mostly repeats.", "note": "This is one small glass. Its step scatters from glass to glass by 0.6 to 1.2 V, depending on the layer, so only the mean of many is a prediction. A state's shares are as the DFT code divides it among the atoms, and another division would give other shares.", "zero_of_the_shifts": "The blank only adds HfO₂ to HfO₂, which should shift nothing, yet its vacuum step lies 0.41 ± 0.05 V from that of the stack with no layer, for an unknown cause. So the zero of these shifts is unsure by about that much, and those from the blank were mostly more negative than the measured ones. This layer's mean shift is negative from the blank and positive from the stack with no layer, so the calculation doesn't show which way it moves a threshold.", "threshold_shift_of_all_cells_V": {"mean": -0.399, "standard_error": 0.084, "cells": 128, "mean_from_the_stack_with_no_layer": 0.011}, "r2SCAN": {"vacuum_step_hafnia_less_silica_eV": -0.321, "slab_gap_eV": 3.9, "highest_filled_state_shares": {"O": 0.95, "Si": 0.0, "Hf": 0.04, "Be": 0.0, "Mg": 0.01}, "lowest_empty_state_shares": {"O": 0.43, "Si": 0.0, "Hf": 0.57, "Be": 0.0, "Mg": 0.0}, "threshold_shift_V": -1.149, "largest_force_left_eV_per_angstrom": 0.093, "dopants": {"Be": {"effective_coordination_number": 3.07, "oxygen_bond_angstrom": 1.585, "share_of_its_oxygens_on_Si": 0.56, "share_of_its_oxygens_on_Hf": 0.39}, "Mg": {"effective_coordination_number": 4.36, "oxygen_bond_angstrom": 2.035, "share_of_its_oxygens_on_Si": 0.44, "share_of_its_oxygens_on_Hf": 0.63}}, "Si_O_Si_bridges": 39, "oxygens_on_one_Si": 18, "O_O_bonds": 0}, "structure_from_the_learned_potentials": {"cell_angstrom": [10.5, 10.5, 28.0], "elements": "O O O O O Si Si O Si Si Si O Si Si O O O Si O Si Si O O Si Si Si O O O O O Si O O O O O O O O Si O O O Si O O O O O O O O Si O O O Si Si O Si Si Si O Si O Si O O O O O Hf O O O Hf O Hf O O O O O O O Hf O O O Hf Hf O O O O Hf O O O O O O Hf Hf O Hf O Hf O O Hf O O Hf Hf O O Hf O Hf O Hf O Hf O Hf O O Hf O Hf O O Hf O O O O O O O Hf Hf O Be O O Be O O Mg Be O Be Mg Mg O Mg O Mg O O O Mg Be O Be", "tags": "101011000000111100101101001100010011001110100001010111001011010010110110211222221212112212212221212111111112222111222112211211122212121221211211111111111111111111111111", "positions_angstrom": [[0.691, 3.001, 11.957], [6.463, 9.793, 5.032], [10.319, 5.074, 12.852], [7.145, 3.904, 5.413], [4.765, 6.072, 11.352], [9.25, 0.755, 8.714], [5.062, 9.721, 5.87], [4.737, 3.018, 5.956], [2.286, 0.317, 5.95], [1.471, 7.931, 7.219], [6.609, 5.971, 8.305], [3.157, 4.156, 7.686], [3.501, 4.077, 14.869], [9.804, 3.928, 11.845], [1.288, 8.036, 8.921], [1.652, 9.686, 18.888], [5.326, 6.929, 7.931], [5.747, 4.28, 6.148], [7.575, 4.621, 15.236], [3.699, 2.698, 7.146], [0.666, 9.352, 9.792], [5.193, 3.528, 10.538], [3.79, 0.089, 5.314], [5.884, 4.946, 11.029], [8.681, 3.822, 5.981], [6.807, 9.943, 8.299], [9.671, 9.834, 9.335], [2.314, 7.06, 11.811], [4.597, 8.189, 5.76], [6.177, 4.528, 7.699], [0.676, 4.201, 8.325], [4.252, 2.342, 9.917], [8.748, 3.639, 7.601], [8.982, 10.395, 5.093], [2.209, 4.598, 14.017], [6.788, 5.677, 9.869], [1.889, 9.407, 6.662], [8.011, 6.479, 7.585], [9.896, 2.066, 9.484], [7.644, 0.832, 8.637], [2.178, 4.274, 8.968], [4.516, 2.015, 8.365], [5.873, 10.477, 12.396], [9.978, 0.842, 7.309], [9.97, 1.032, 5.693], [5.452, 10.163, 7.409], [8.366, 7.775, 5.27], [2.648, 2.934, 9.924], [2.732, 6.909, 6.967], [1.664, 0.052, 9.797], [0.962, 0.732, 5.086], [6.792, 4.774, 12.363], [4.347, 0.896, 10.616], [10.298, 9.364, 12.553], [9.45, 2.54, 5.334], [2.49, 1.681, 6.823], [6.375, 8.676, 14.105], [7.912, 9.303, 5.611], [5.227, 10.038, 11.015], [6.233, 9.536, 9.774], [9.066, 6.73, 6.325], [3.906, 7.287, 12.021], [4.341, 6.862, 6.621], [4.889, 5.607, 5.716], [7.969, 8.66, 14.112], [9.337, 5.275, 5.643], [9.76, 3.628, 8.891], [8.122, 7.045, 14.477], [0.046, 7.358, 6.655], [2.288, 5.626, 9.731], [9.427, 4.39, 10.299], [7.828, 9.237, 7.245], [9.655, 9.452, 21.428], [1.706, 6.096, 18.954], [3.573, 4.721, 16.403], [0.268, 0.702, 21.148], [6.986, 7.702, 22.519], [5.835, 2.452, 22.958], [4.396, 2.45, 21.438], [3.027, 9.443, 22.901], [7.31, 6.345, 17.738], [0.583, 5.952, 22.964], [5.541, 6.592, 15.741], [5.836, 5.955, 22.958], [3.341, 2.46, 15.313], [7.036, 1.741, 18.384], [6.987, 4.202, 22.524], [3.026, 5.947, 22.912], [4.17, 2.046, 19.277], [0.268, 4.2, 21.151], [9.652, 2.452, 21.431], [2.764, 7.959, 18.806], [2.99, 0.7, 20.953], [5.516, 4.2, 21.142], [3.027, 2.442, 22.917], [9.1, 1.275, 16.887], [9.654, 5.952, 21.427], [2.208, 3.721, 18.542], [0.583, 2.449, 22.968], [4.178, 7.53, 17.517], [5.728, 3.739, 17.338], [0.544, 8.484, 13.725], [9.467, 4.202, 17.178], [3.751, 2.865, 17.425], [6.12, 6.026, 14.033], [4.285, 8.712, 11.305], [8.311, 7.922, 18.797], [5.517, 7.698, 21.133], [4.398, 5.948, 21.438], [2.993, 7.688, 20.952], [8.274, 2.456, 22.896], [5.342, 5.816, 17.548], [4.486, 0.766, 17.044], [4.247, 5.691, 19.314], [1.735, 7.697, 22.537], [1.734, 4.197, 22.544], [8.243, 4.202, 20.939], [7.014, 9.474, 18.504], [0.348, 8.66, 15.76], [8.243, 0.706, 20.939], [6.984, 0.703, 22.522], [9.57, 5.997, 19.342], [1.684, 1.069, 19.274], [8.274, 9.453, 22.889], [0.234, 4.474, 18.799], [10.431, 2.371, 19.318], [5.522, 0.382, 18.69], [2.991, 4.19, 20.96], [0.584, 9.45, 22.965], [4.4, 9.448, 21.43], [0.235, 2.649, 14.379], [1.736, 0.698, 22.539], [9.512, 9.438, 19.371], [0.271, 7.703, 21.143], [7.615, 2.955, 16.851], [5.836, 9.452, 22.951], [8.275, 5.956, 22.891], [2.289, 8.716, 16.344], [8.245, 7.7, 20.936], [4.263, 9.434, 19.391], [1.97, 1.52, 17.336], [5.514, 0.702, 21.136], [8.92, 6.02, 16.122], [2.89, 0.264, 15.767], [8.828, 2.808, 12.525], [0.925, 3.785, 13.582], [8.708, 9.0, 12.701], [4.926, 4.352, 14.136], [5.408, 9.796, 13.676], [7.397, 1.834, 15.191], [9.414, 7.861, 17.075], [8.578, 0.555, 18.766], [10.224, 1.932, 13.066], [8.69, 9.686, 15.179], [1.87, 6.892, 10.33], [4.123, 7.984, 15.513], [0.314, 1.836, 16.108], [0.921, 0.107, 15.392], [1.189, 1.577, 10.783], [0.336, 8.618, 11.196], [1.072, 6.43, 13.508], [4.124, 9.841, 14.559], [0.065, 0.466, 12.438], [0.231, 6.544, 15.399], [7.316, 3.226, 13.707], [2.818, 4.976, 19.34], [4.283, 7.133, 13.59], [8.351, 0.651, 15.659]]}, "structure_after_r2SCAN": {"cell_angstrom": [10.5, 10.5, 28.0], "elements": "O O O O O Si Si O Si Si Si O Si Si O O O Si O Si Si O O Si Si Si O O O O O Si O O O O O O O O Si O O O Si O O O O O O O O Si O O O Si Si O Si Si Si O Si O Si O O O O O Hf O O O Hf O Hf O O O O O O O Hf O O O Hf Hf O O O O Hf O O O O O O Hf Hf O Hf O Hf O O Hf O O Hf Hf O O Hf O Hf O Hf O Hf O Hf O O Hf O Hf O O Hf O O O O O O O Hf Hf O Be O O Be O O Mg Be O Be Mg Mg O Mg O Mg O O O Mg Be O Be", "tags": "101011000000111100101101001100010011001110100001010111001011010010110110211222221212112212212221212111111112222111222112211211122212121221211211111111111111111111111111", "positions_angstrom": [[0.727, 3.144, 11.858], [6.463, 9.793, 5.032], [10.342, 5.212, 12.778], [7.145, 3.904, 5.413], [4.769, 6.133, 11.313], [9.234, 0.784, 8.711], [5.062, 9.721, 5.87], [4.737, 3.018, 5.956], [2.286, 0.317, 5.95], [1.471, 7.931, 7.219], [6.609, 5.971, 8.305], [3.157, 4.156, 7.686], [3.576, 4.254, 14.738], [9.826, 4.051, 11.792], [1.287, 8.074, 8.908], [1.837, 9.985, 18.802], [5.326, 6.929, 7.931], [5.747, 4.28, 6.148], [7.681, 4.833, 15.14], [3.699, 2.698, 7.146], [0.67, 9.419, 9.746], [5.204, 3.579, 10.529], [3.79, 0.089, 5.314], [5.89, 5.002, 11.023], [8.681, 3.822, 5.981], [6.807, 9.943, 8.299], [9.65, 9.856, 9.324], [2.33, 7.126, 11.76], [4.597, 8.189, 5.76], [6.177, 4.528, 7.699], [0.676, 4.201, 8.325], [4.262, 2.39, 9.912], [8.748, 3.639, 7.601], [8.982, 10.395, 5.093], [2.275, 4.745, 13.874], [6.802, 5.709, 9.859], [1.889, 9.407, 6.662], [8.011, 6.479, 7.585], [9.866, 2.094, 9.481], [7.629, 0.85, 8.602], [2.178, 4.299, 8.963], [4.516, 2.015, 8.365], [5.917, 10.56, 12.327], [9.978, 0.842, 7.309], [9.97, 1.032, 5.693], [5.452, 10.163, 7.409], [8.366, 7.775, 5.27], [2.668, 2.981, 9.921], [2.732, 6.909, 6.967], [1.638, 0.141, 9.688], [0.962, 0.732, 5.086], [6.86, 4.873, 12.308], [4.334, 0.943, 10.607], [10.364, 9.512, 12.512], [9.45, 2.54, 5.334], [2.49, 1.681, 6.823], [6.441, 8.777, 14.021], [7.912, 9.303, 5.611], [5.23, 10.09, 10.982], [6.243, 9.552, 9.767], [9.066, 6.73, 6.325], [3.92, 7.358, 11.985], [4.341, 6.862, 6.621], [4.889, 5.607, 5.716], [8.04, 8.853, 14.057], [9.337, 5.275, 5.643], [9.754, 3.649, 8.887], [8.253, 7.251, 14.419], [0.046, 7.358, 6.655], [2.283, 5.677, 9.677], [9.405, 4.465, 10.249], [7.828, 9.237, 7.245], [9.827, 9.744, 21.313], [1.881, 6.37, 18.863], [3.62, 4.918, 16.253], [0.44, 0.995, 21.034], [7.158, 7.994, 22.404], [6.007, 2.744, 22.843], [4.567, 2.742, 21.324], [3.199, 9.736, 22.786], [7.458, 6.621, 17.651], [0.755, 6.245, 22.849], [5.637, 6.728, 15.652], [6.007, 6.248, 22.843], [3.444, 2.638, 15.177], [7.169, 2.031, 18.316], [7.159, 4.495, 22.409], [3.198, 6.239, 22.797], [4.317, 2.322, 19.15], [0.44, 4.493, 21.037], [9.824, 2.745, 21.316], [2.931, 8.234, 18.675], [3.162, 0.993, 20.838], [5.687, 4.492, 21.027], [3.198, 2.735, 22.802], [9.198, 1.509, 16.784], [9.826, 6.245, 21.312], [2.353, 3.983, 18.455], [0.755, 2.742, 22.853], [4.385, 7.784, 17.432], [5.843, 4.001, 17.216], [0.615, 8.65, 13.678], [9.572, 4.446, 17.099], [3.854, 3.12, 17.299], [6.24, 6.201, 13.965], [4.276, 8.78, 11.254], [8.468, 8.222, 18.705], [5.688, 7.991, 21.018], [4.57, 6.241, 21.323], [3.165, 7.98, 20.838], [8.446, 2.748, 22.781], [5.525, 6.052, 17.497], [4.615, 1.005, 16.939], [4.408, 5.946, 19.214], [1.907, 7.99, 22.422], [1.905, 4.49, 22.429], [8.415, 4.494, 20.824], [7.175, 9.766, 18.414], [0.492, 8.842, 15.716], [8.415, 0.999, 20.824], [7.156, 0.995, 22.407], [9.736, 6.286, 19.218], [1.844, 1.357, 19.181], [8.446, 9.745, 22.774], [0.392, 4.748, 18.701], [10.579, 2.654, 19.204], [5.66, 0.667, 18.584], [3.162, 4.482, 20.845], [0.756, 9.742, 22.85], [4.572, 9.741, 21.315], [0.32, 2.794, 14.29], [1.907, 0.99, 22.425], [9.686, 9.724, 19.245], [0.443, 7.995, 21.028], [7.736, 3.203, 16.759], [6.007, 9.744, 22.836], [8.447, 6.248, 22.776], [2.408, 8.89, 16.356], [8.417, 7.992, 20.821], [4.429, 9.71, 19.276], [2.095, 1.776, 17.227], [5.685, 0.994, 21.022], [9.036, 6.244, 16.066], [3.02, 0.465, 15.713], [8.879, 2.91, 12.48], [1.0, 3.917, 13.475], [8.769, 9.189, 12.636], [5.006, 4.539, 14.022], [5.467, 9.9, 13.615], [7.437, 2.038, 15.139], [9.544, 8.108, 16.975], [8.708, 0.833, 18.679], [10.272, 2.07, 13.009], [8.717, 9.917, 15.099], [1.886, 6.944, 10.291], [4.215, 8.132, 15.444], [0.426, 2.015, 16.028], [1.047, 0.276, 15.34], [1.222, 1.617, 10.793], [0.402, 8.735, 11.174], [1.118, 6.551, 13.458], [4.201, 9.991, 14.494], [0.156, 0.611, 12.373], [0.364, 6.719, 15.357], [7.376, 3.38, 13.656], [2.975, 5.242, 19.247], [4.322, 7.271, 13.54], [8.403, 0.872, 15.597]]}, "run_times": ["melt and quench of 2 cells with the learned potential PET-MAD, 64 runs (168 atoms): 2,767 to 6,503 s each on 4 vCPUs (AMD EPYC, Intel Xeon).", "r²SCAN relaxation, 128 runs (168 atoms): 121 to 727 s each on 16 vCPUs (AMD EPYC, Intel Xeon).", "HSE06 single point, 4 runs (168 atoms): 395 to 955 s each on 16 vCPUs (AMD EPYC, Intel Xeon)."]}